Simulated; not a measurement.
{"subject": "Segregation of Si in place of Ni to the Σ11 (113)[1-10] symmetric tilt boundary of NiSi2 (fluorite)", "series": ["Guests in place of Ni at the Σ11 (113)[1-10] symmetric tilt boundary of NiSi2 (fluorite), in which the guest changes", "Si in place of Ni at the grain boundaries of NiSi2 (fluorite), in which the boundary changes"], "method": "Plane-wave PAW r²SCAN, at a cutoff of 480 eV, with no spin–orbit coupling, zero-point energy or entropy. The periodic cell has 126 sites and one guest for every 0.72 nm² of the boundary, 8.5 Å from its images. Its size is fixed, and its second boundary, whose atoms are held, is 11.7 Å away. The learned potential PET-MAD proposed forms at the boundary from 29 starts. r²SCAN relaxed 4 of those forms, mostly the likeliest to be lowest. The perfect crystal, in a cell of 96 sites, was searched likewise. A guest beside a vacancy wasn't tried, and a large one may lie lower there. Relaxations ran to 0.015 eV/Å, looser than the program's default, on 5 k-points with a Gaussian smearing of 0.25 eV. Each energy is a single point on 35 k-points, at a smearing of 0.15 eV, with a search for lower electronic states, extrapolated to no smearing. In those the program solves a few k-points and interpolates to the rest, which isn't its default, and the search's trials take a coarser mesh. The other cells' meshes are about as dense. The other methods are such single points on r²SCAN's lowest structures, scaled to their own volume of NiSi2: PBEsol (360 eV, lengths × 1.0007) and RPBE (360 eV, lengths × 1.0174). Neighbours are an element's atoms up to 1.25 times as far as its nearest. A segregation energy is a form's energy less that of the guest's lowest form in the perfect crystal, so a negative one means that the boundary binds it. Whether the guest would dissolve or precipitate isn't tested.", "known_errors": "In our tests on 6 cases in conducting compounds, twice the area moved the lowest segregation energy by 0.03 eV on average (3% of the mean size, and at most 0.05 eV), and the change in the work of separation by 0.02 eV on average (2% of the mean size, and at most 0.03 eV). Harder searches on other potentials found a form over 0.05 eV lower, in the bulk or at the boundary, in 1 of 20 random cases, and on the faces in 1 of 20. The wider cells were of NiAl, RuAl and TiN, the searches were in those, ZrN and TaN, and neither had a silicide or an antisite. ", "lab_check": "Too few measurements could be compared to pass or fail our segregation energies in conducting compounds. Against the only one, a loosely measured free energy in NiAl, r²SCAN bound the guest too strongly, by 438% of the measured size.", "clean_boundary": {"method": "r²SCAN", "crystal": "fluorite", "sigma": 11, "disorientation_deg": 50.48, "energy_J_m2": 0.734, "excess_volume_A": 0.31, "work_of_separation_J_m2": 2.15, "roomiest_hole_radius_A": 2.31, "roomiest_hole_radius_in_the_bulk_A": 2.33, "repeat_in_coincidence_cells": 1, "found_by": "A search of 2,707 trials on interatomic potentials, ranked by the learned PET-MAD, varied the grains' slide, the boundary's number of atoms and its repeat, at the crystal's composition. r²SCAN relaxed the lowest candidates, and this is the lowest of those that ended soundly, or the simplest that ties with it."}, "in_the_perfect_crystal": [{"form": "in place of Ni", "r²SCAN": {"site_without_the_guest": {"neighbours": "8 Si at a mean 2.33 Å", "Voronoi_volume_A3": 11.0}, "guest_to_neighbours_A": {"Si": [2.44, 2.44, 2.44, 2.44, 2.44, 2.44, 2.44, 2.44]}, "guest_Voronoi_volume_A3": 12.6, "largest_move_of_the_host_A": 0.11, "guest_Bader_charge_e": 0.21}}], "at_the_boundary": [{"form": "in place of Ni, 1.9 Å from the plane", "such_places_per_nm2": 8.31, "r²SCAN": {"site_without_the_guest": {"neighbours": "7 Si at a mean 2.31 Å", "Voronoi_volume_A3": 11.8}, "guest_to_neighbours_A": {"Si": [2.33, 2.38, 2.38, 2.38, 2.4, 2.71]}, "guest_Voronoi_volume_A3": 14.8, "largest_move_of_the_host_A": 0.78, "guest_Bader_charge_e": 0.05}}, {"form": "in place of Ni, on the plane (the roomiest site)", "such_places_per_nm2": 4.16, "r²SCAN": {"site_without_the_guest": {"neighbours": "8 Si at a mean 2.41 Å", "Voronoi_volume_A3": 12.5}, "guest_off_that_site_A": 0.43, "guest_to_neighbours_A": {"Si": [2.35, 2.46, 2.47, 2.48, 2.48, 2.62, 2.62]}, "guest_Voronoi_volume_A3": 14.7, "largest_move_of_the_host_A": 0.38, "guest_Bader_charge_e": -0.04}}, {"form": "in place of Ni, 3.4 Å from the plane (the tightest site)", "such_places_per_nm2": 8.31, "r²SCAN": {"site_without_the_guest": {"neighbours": "8 Si at a mean 2.34 Å", "Voronoi_volume_A3": 11.1}, "guest_to_neighbours_A": {"Si": [2.42, 2.42, 2.43, 2.44, 2.46, 2.48, 2.48, 2.51]}, "guest_Voronoi_volume_A3": 12.8, "largest_move_of_the_host_A": 0.17, "guest_Bader_charge_e": -0.09}}], "cohesion": {"method": "The cell is parted at the weakest cut that was found for the clean boundary (others may be as weak) by 13 Å of vacuum, with a dipole correction, and relaxed. The change in the work of separation is the guest's energy on the faces less that in its lowest form at the boundary (Rice and Wang's measure), so a positive one strengthens it and a negative one embrittles it. This is ideal brittle parting, with no plasticity, and it matters only as far as the guest gathers there. r²SCAN relaxed 2 of the potential's forms on the faces.", "lab_check": "Too few measurements could be compared to pass or fail our changes to cohesion in conducting compounds. r²SCAN had the right sign for 0 of 2 guests that mechanical tests find to strengthen NiAl's boundaries, or for 2 of 2 with the guest left where the cut finds it. No other compound was checked.", "with_the_guest_in_its_lowest_form_on_or_just_under_either_face": {"form": "in place of Ni, 0.2 Å beneath the outermost plane of a face that ends in Ni and Si", "r²SCAN": {"site_without_the_guest": {"neighbours": "5 Si at a mean 2.29 Å"}, "guest_to_neighbours_A": {"Si": [2.4, 2.41, 2.47, 2.54, 2.55]}, "largest_move_of_the_host_A": 0.25, "guest_Bader_charge_e": -0.04, "change_in_work_function_eV": -0.28, "segregation_energy_eV": -1.83}, "change_in_work_of_separation_eV_per_guest": {"r²SCAN": -1.22, "PBEsol": -1.11, "RPBE": -0.93}, "at_this_coverage": {"r²SCAN": {"J_m2": -0.27, "percent_of_the_clean_work": -12.6}}, "agreement": "The methods agree on the sign. In r²SCAN, PBEsol and RPBE it lowers the work of separation of the boundary. They span 0.29 eV, or 24% of the largest."}, "with_the_guest_left_where_that_cut_finds_it": "the same form"}, "structure": {"about": "The lowest form at the boundary, relaxed in r²SCAN, in Å, from the guest outwards. The boundary is normal to z.", "cell": [[5.713, -6.316, 0.0], [5.713, 6.316, 0.0], [0.0, 0.0, 23.364]], "atoms": "Si 0.00 0.00 0.00; Si -1.92 0.70 -1.13; Si 0.17 -2.27 0.68; Si 0.51 1.22 1.97; Si 1.96 0.70 -1.15; Si 0.07 -1.13 -2.12; Si 0.13 2.71 -0.04; Si -1.65 -0.33 2.60; Si 2.50 -0.24 1.97; Ni 0.08 -3.32 -1.43; Ni -1.70 -2.62 2.00; Ni -1.87 -0.48 -3.20; Ni -1.78 3.05 -1.37; Ni 3.79 0.21 0.02; Ni 1.99 -0.49 -3.22; Ni -3.81 0.22 0.01; Ni 1.97 3.05 -1.37; Si 0.22 -2.06 3.31; Ni 2.13 -2.62 1.97; Si -3.18 1.32 1.91; Ni 0.05 0.22 3.97; Si -1.81 -3.78 -0.13; Si -3.62 -2.03 0.63; Si -1.85 -2.76 -2.63; Si -1.80 1.83 -3.40; Ni 0.20 3.74 2.04; Si 2.01 -3.76 -0.17; Si 2.02 -2.76 -2.63; Si -3.76 -1.00 -1.90; Si 1.98 1.83 -3.41; Si 0.06 0.08 -4.41; Si 3.88 -1.00 -1.90; Si 0.09 3.58 -2.64; Si -1.72 4.29 0.64; Si 0.12 2.56 4.10; Si 4.47 1.23 1.96; Ni 0.09 2.38 -4.60; Si -3.63 -2.09 3.30; Ni -3.71 0.19 3.86; Si -1.84 0.75 5.06; Si -5.09 -0.23 1.96; Ni 3.81 0.22 3.90; Si 1.97 0.75 5.05; Si 0.09 -4.51 -3.43; Si -1.72 4.29 3.31; Si -1.85 -1.67 -5.18; Si 0.02 -5.65 -1.13; Si -3.75 0.09 -4.40; Si 1.98 -1.67 -5.18; Si -1.79 -3.78 4.07; Si 3.88 0.08 -4.40; Si 2.03 -3.77 4.06; Si 0.11 -0.99 5.86; Ni 0.12 -3.26 5.31; Ni -1.82 -3.92 -4.60; Ni 2.01 -3.92 -4.60; Ni -1.81 3.08 5.32; Ni 2.02 3.10 5.33; Ni 0.06 -1.12 -6.39; Ni 0.06 5.82 -3.21; Si 0.08 -3.39 -5.87; Si 0.12 1.23 -6.69; Si -1.82 2.93 -5.88; Si 1.98 2.93 -5.88; Si 0.06 4.64 -5.17; Si -3.72 -0.97 5.83; Si 3.89 -0.97 5.82; Si -1.79 -2.70 6.54; Ni -1.82 -0.44 7.08; Si 2.00 -2.70 6.55; Ni 2.00 -0.45 7.11; Si 0.10 3.62 6.54; Ni -3.75 -1.12 -6.39; Si 0.08 -5.60 4.99; Ni 3.88 -1.12 -6.40; Si -3.69 1.24 -6.68; Si -1.81 1.87 7.33; Si 2.01 1.87 7.32; Si 3.92 1.24 -6.68; Si -1.87 -0.58 -7.65; Si 1.95 -0.58 -7.65; Ni -1.76 1.76 -7.80; Ni 2.05 1.76 -7.80; Si 0.08 0.12 8.29; Si 0.10 -4.46 7.31; Si -0.05 -2.29 -8.41; Ni 0.10 2.43 8.50; Ni 0.14 -4.55 -7.80; Si -3.73 0.11 8.28; Si 3.90 0.12 8.29; Ni 0.08 5.87 7.08; Si -1.82 -1.64 9.06; Si 1.98 -1.65 9.07; Si 1.86 4.03 -8.41; Ni -1.80 -3.89 8.50; Si -1.95 4.03 -8.41; Ni 2.00 -3.90 8.50; Si 0.04 5.74 -7.66; Si 1.38 0.75 -9.74; Si -0.49 2.25 -9.74; Ni 1.83 -1.70 -9.74; Si -2.43 0.75 -9.74; Ni -1.98 -1.70 -9.74; Si 0.08 4.68 9.06; Si 0.09 -3.37 9.78; Ni 0.07 -1.10 10.28; Si -1.81 2.95 9.78; Si 2.00 2.95 9.78; Si 3.32 2.25 -9.74; Si 0.12 1.25 10.57; Si 1.41 -4.06 -9.74; Ni -0.07 4.61 -9.74; Ni -3.74 -1.10 10.28; Ni 3.88 -1.10 10.28; Si -0.52 -5.56 -9.74; Si -3.69 1.25 10.57; Si -0.05 -2.29 -11.07; Si 3.93 1.25 10.57; Si -1.86 -0.57 11.54; Si 1.96 -0.57 11.54; Si 1.86 4.03 -11.07; Si -1.95 4.03 -11.07; Ni -1.76 1.76 -11.68; Ni 2.05 1.76 -11.68; Ni 0.14 -4.55 -11.68; Si 0.05 5.75 11.54"}, "run_times": ["relaxations with the learned potential PET-MAD, which propose the guest's sites, 3 runs (96 to 126 atoms): 72 to 163 s each on 16 vCPUs (AMD EPYC).", "r²SCAN relaxation, 13 runs (96 to 126 atoms): 52 to 436 s each on 8 vCPUs (AMD EPYC, Intel Xeon).", "r²SCAN single point, with a search for lower electronic states, in the DFT code, 2 runs (96 atoms): 371 to 416 s each on 8 vCPUs (AMD EPYC).", "PBEsol stresses of the perfect crystal, for its lattice, in the DFT code (3 atoms): 6 s on 16 vCPUs (AMD EPYC).", "PBEsol single point, with a search for lower electronic states, in the DFT code, 4 runs (96 to 126 atoms): 155 to 369 s each on 8 vCPUs (AMD EPYC, Intel Xeon).", "RPBE stresses of the perfect crystal, for its lattice, in the DFT code (3 atoms): 6 s on 16 vCPUs (AMD EPYC).", "RPBE single point, with a search for lower electronic states, in the DFT code, 4 runs (96 to 126 atoms): 173 to 394 s each on 8 vCPUs (AMD EPYC).", "r²SCAN single point, with a search for lower electronic states, in the DFT code, 5 runs (126 atoms): 26 to 53 s each on one H200.", "r²SCAN single point, with a search for lower electronic states, in the DFT code, 2 runs (126 atoms): 44 to 47 s each on one H100.", "PBEsol single point, with a search for lower electronic states, in the DFT code (126 atoms): 24 s on one H200.", "PBEsol single point, with a search for lower electronic states, in the DFT code (126 atoms): 24 s on one H100.", "RPBE single point, with a search for lower electronic states, in the DFT code (126 atoms): 26 s on one H200.", "RPBE single point, with a search for lower electronic states, in the DFT code (126 atoms): 24 s on one H100."]}